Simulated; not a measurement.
{"fragment": "Mo(CH3)Cl4", "formula": "MoCH3Cl4", "face": "Mo(321)", "about": "Part of a network of reactions for the thermal atomic layer deposition of Mo on itself. The slab was cut from the crystal at rev-vdW-DF2's lattice (a = 3.149 Å), and is 8.2 Å thick, with its lowest 45% of atoms held. It has narrow (110) terraces, between close-packed steps. In rev-vdW-DF2's tests of this slab with Cl, CO and an adatom, a finer k-mesh than the energies' moved an energy of adsorption by up to 0.02 eV (0.9%), a wider cell (where the site was the same) by 0.010 eV (0.5%), and more held layers by 0.007 eV (0.4%), where the percentages are of those energies' mean size.", "method": "Plane-wave PAW DFT. rev-vdW-DF2 made the structures and vibrations, from starts that learned potentials proposed, and r²SCAN+rVV10, optB88-vdW and RPBE are single points on those structures. optB88-vdW is close kin to rev-vdW-DF2, so their agreement shows little, and RPBE has no dispersion, so it binds large fragments too weakly. A star marks what is adsorbed. Each fragment is alone in its cell on a clean face, where a film that grows is crowded and rough. Energies are electronic, with no zero-point energy unless they say so. The slab is Mo66, with its lowest 30 atoms held, in a cell of 1.11 nm² by 25 Å, with a dipole correction. Its k-mesh is 2×2 shifted for structures and 3×3 for energies, which are extrapolated from a Gaussian smearing of 0.2 eV. Each energy had a search for lower electronic states. rev-vdW-DF2's also tested for a magnet, and the other methods have spin only where it found one. Free molecules and solids were relaxed in rev-vdW-DF2 too, in cells and meshes of their own, and each method has one cutoff for them and the slab. Atoms count as bonded within 1.22 times the sum of their covalent radii plus 0.1 Å, and hollows of different stacking aren't told apart. Wavenumbers are with the slab held still, so by the reduced mass the stretch of a bond to one of its atoms is too low, by up to about half where that atom is much the lighter.", "search": "The learned potential PET-MAD relaxed 112 starts, which were made by docking it at random sites. It then tried 96 changes to the lowest. Another learned potential relaxed 144 more starts. DFT relaxed 3 of the proposed structures.", "known_errors": ["Against 9 binding energies of H, O and small molecules on Ru, Rh and Ir, derived from measurements, the mean absolute error was 0.33 eV (29% of the mean size) in rev-vdW-DF2, 0.49 (43%) in r²SCAN+rVV10, 0.33 (29%) in optB88-vdW and 0.29 (25%) in RPBE. In rev-vdW-DF2, all of them were too strong. RPBE's error is mostly that of NH₃ and two alkanes, which it binds too weakly or not at all. In rev-vdW-DF2, 7 differences between them of over 0.2 eV (0.61 on average) were 25% off, and 100% had the right sign. So rev-vdW-DF2 missed our pass mark (0.2 eV and 25%, with differences under 50% off and 85% right in sign). Trends between faces are barely tested. No measured case had a halogen, a precursor or a large ligand, or was on Mo or a compound.", "In all 26 whole reactions that were checked against tabulated enthalpies (of metal halides, carbonyls and RuO₄), all four methods put the way from the gaseous precursor to the film too far uphill, by a mean 1.6 to 1.9 eV a molecule (47% to 57% of the mean size). Their spread doesn't show this error, and how it's shared among the steps is unknown.", "A random 75 early fragments were searched again, about three times as hard and from another seed. In rev-vdW-DF2 that found a state over 0.1 eV lower (3% of a mean formation energy) in 6 of them, by at most 0.8 eV. The larger ones among them had had about 50 to 65 starts on PET-MAD, where later ones have 112."], "first_starts_that_became_something_else_on_PET-MAD": {"Mo(CH3)Cl3* + Cl*": 38, "Mo(CH3)Cl* + 3 Cl*": 27, "Mo(CH3)Cl2* + 2 Cl*": 17, "Mo(CH3)* + 4 Cl*": 7, "others": 9}, "formation_energy_eV": {"reaction": "Mo(solid) + CH4(g) + 4 HCl(g) → Mo(CH3)Cl4* + 2.5 H2(g)", "rev-vdW-DF2": -5.67, "r²SCAN+rVV10": -6.14, "optB88-vdW": -5.94, "RPBE": -3.59, "range": "2.55 eV, 48% of their mean size (0.47 eV without RPBE)", "signs": "agree"}, "in_rev-vdW-DF2": {"bonded": "Mo to 4 Mo; Cl to 2 Mo; Cl to 1 Mo (×3)", "bonds_to_the_slab_Å": {"Mo1–Mo(s)": [2.56, 2.81, 3.0, 3.05], "Cl6–Mo(s)": [2.47, 2.58], "Cl7–Mo(s)": [2.46], "Cl8–Mo(s)": [2.48], "Cl9–Mo(s)": [2.4]}, "own_bonds_Å": {"Mo1–C2": 2.2, "C2–H3": 1.1, "C2–H4": 1.1, "C2–H5": 1.1, "Mo1–Cl6": 2.66, "Mo1–Cl7": 2.44, "Mo1–Cl8": 2.41, "Mo1–Cl9": 2.53}, "bader_charge_e": -1.46, "bader_charges_e": {"Mo1": 1.08, "C2": -0.31, "H3": 0.0, "H4": -0.0, "H5": -0.0, "Cl6": -0.57, "Cl7": -0.56, "Cl8": -0.55, "Cl9": -0.56}, "work_function_eV": {"clean": 4.45, "with_it": 4.89}, "d_band_centre_of_the_bonded_atoms_when_clean_eV": -0.17, "largest_move_of_a_slab_atom_Å": 0.13, "wavenumbers_cm-1": "49 57 66 89 116 122 138 157 169 178 181 189 212 224 260 277 287 291 464 634 679 1130 1387 1396 2931 3017 3035", "structure_Å": "Mo1 0.00 0.00 1.82; C2 -0.12 -0.30 3.99; H3 -1.12 -0.02 4.36; H4 0.08 -1.35 4.27; H5 0.63 0.35 4.45; Cl6 2.63 -0.08 2.17; Cl7 0.28 -2.41 1.67; Cl8 -2.40 -0.18 1.61; Cl9 -0.48 2.39 2.50; Mo(s) 0.57 -1.62 -0.64; Mo(s) -1.38 0.19 -0.62; Mo(s) -0.33 2.50 0.10; Mo(s) 1.69 0.76 0.05; Mo(s) 3.63 -1.18 0.05"}, "doubts": ["Some of these results are doubtful; see the notes after them."], "notes_on_the_results": {"doubts": ["In DFT 2 of its 3 starts didn't stay whole, and the lowest of those became Mo(CH3)* + 4 Cl*, so this minimum may be a high and short-lived one, whose energy is no guide to how strongly the face binds it."]}, "run_times": ["a search for a fragment's poses with the learned potential PET-MAD (75 atoms): 452 s on 16 vCPUs (AMD EPYC).", "relaxations with a learned potential, and not DFT (75 atoms): 42 s on one shared H100.", "rev-vdW-DF2 relaxation of a slab, 4 runs (66 to 75 atoms): 29 to 863 s each on 16 vCPUs (AMD EPYC, Intel Xeon).", "rev-vdW-DF2 single point on a slab, with a search for lower electronic states, 3 runs (66 to 75 atoms): 16 to 438 s each on 16 vCPUs (AMD EPYC).", "r²SCAN+rVV10 single point on a slab, with a search for lower electronic states, 2 runs (66 to 75 atoms): 117 to 395 s each on 16 vCPUs (AMD EPYC).", "optB88-vdW single point on a slab, with a search for lower electronic states, 2 runs (66 to 75 atoms): 36 to 100 s each on 16 vCPUs (AMD EPYC).", "RPBE single point on a slab, with a search for lower electronic states, 2 runs (66 to 75 atoms): 34 to 79 s each on 16 vCPUs (AMD EPYC, Intel Xeon).", "rev-vdW-DF2 force constants of an adsorbate by finite differences in the DFT code, 2 runs (75 atoms): 752 to 1,758 s each on 16 vCPUs (Intel Xeon)."]}